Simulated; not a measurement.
{"formula": "FeHfF6", "space_group": "Immm", "property": "effective masses", "method": {"name": "r²SCAN+U without spin–orbit coupling or phonons, as the bare bands' conductivity masses, averaged over each edge's carriers at 300 K", "program": "The DFT code and BoltzTraP2 26.3.1"}, "notes": ["A carrier's mass is the harmonic mean over directions.", "The distance to the next band is the least at one k-point, among the states within 0.1 eV of the edge.", "The masses are averaged over magnetic domains.", "The moments are held in their order, which a real crystal may have lost at 300 K. Another order, even of nearly the same energy, can halve or double a heavy mass.", "Values are capped at 50 mₑ. A heavier mass is only rough, and the interpolation's noise can make it far too light.", "These masses can depend strongly on the U, and with the same U two codes differed by a quarter in one of our tests. Real carriers in such a crystal may hop as small polarons, which are left out.", "The remaining notes are on the crystal's structure and ground state.", "In our tests on five chlorides and bromides, the gap in r²SCAN with a U was up to 1.5 eV too narrow. We have tested no fluoride, whose gap may be several eV too narrow.", "r²SCAN+U can choose the wrong magnetic order, or give one to a crystal that really has none.", "With a U, an order of the d orbitals can distort a crystal far more than it really does."], "caution": "Some of these results are doubtful; see the notes after them.", "values": {"electron_mass_mₑ": 9.2, "electron_masses_by_direction_mₑ": {"along b": 3.2, "along c": "over 50", "along a": "over 50"}, "electron_density_of_states_mass_mₑ": 12, "effective_density_of_conduction_states_at_300_K_per_cm3": 9.9e+20, "distance_to_the_next_conduction_band_of_its_spin_eV": 0.08, "hole_mass_mₑ": 33, "hole_masses_by_direction_mₑ": {"along c": 21, "along a": 45, "along b": 47}, "hole_density_of_states_mass_mₑ": 18, "effective_density_of_valence_states_at_300_K_per_cm3": 1.9e+21, "distance_to_the_next_valence_band_of_its_spin_eV": 2.19}, "structure": {"cell": {"a": 5.663, "b": 5.811, "c": 8.168}, "sites": [["Fe", "2a", 0, 0, 0], ["Hf", "2c", 0.5, 0.5, 0], ["F", "4i", 0, 0, 0.2558], ["F", "8n", 0.2501, 0.2562, 0]], "relaxed_in": "r²SCAN+U (U = 2.5 eV on Fe)", "starting_structure": "a calculated one from the Materials Cloud three-dimensional crystals database, as copied in the data set Massive Atomic Diversity"}, "ground_state": {"method": "r²SCAN+U", "program": "dft", "energy_above_hull_meV_per_atom": 17, "magnetic_order": "antiferromagnetic"}, "notes_on_the_results": {"notes": ["Electrons: 3.18 mₑ along b, 120 along c and 210 along a, with a harmonic mean of 9.16. Their density-of-states mass, with all bands and valleys, is 11.6 mₑ. At the edge's own wavevector, the next band of its spin lies 0.14 eV higher. Among the states within 0.1 eV of the edge, that vertical distance falls to about 0.08 eV.", "The magnetic cell is twice as large as the crystal's primitive cell. That folds the bands, so the next band can be the same one, brought from another wavevector.", "The remaining notes are on the crystal's structure and ground state.", "The crystal's relaxation began in space group Fm-3m with 8 atoms in the primitive cell, and didn't keep that symmetry."], "on_the_method": {"known_error": "We have no test on magnets or on bands as narrow as its electrons' and holes', whose masses depend strongly on the functional and the U, and whose real carriers often hop as small polarons."}}, "run_times": {"this_property": ["r²SCAN+U single point with band energies, 4 runs (16 atoms, 192 k-points, spin-polarised): from 27 s (bands at 159 k-points) to 45 s (bands at 57 k-points) on 16 vCPUs, summing to 2.5 min.", "BoltzTraP2, band interpolation and Boltzmann transport (16 atoms, 6 bands, 176 irreducible k-points): 4 s on 4 vCPUs (AMD EPYC).", "Together these used 40 vCPU-minutes."]}}